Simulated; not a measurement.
{"formula": "Y2NiPt3Ga4", "space_group": "P-4m2", "property": "plasma frequency and Fermi velocity", "method": {"name": "r²SCAN", "program": "The DFT code and BoltzTraP2 26.3.1", "known_error": "In our tests on 28 metals, its plasma frequencies missed the measured ones by 13% in the median and were mostly too high, most of all in the magnets Fe and FeSn, at 1.7 and 2.6 times the measured."}, "notes": ["BoltzTraP2 interpolated the bands from 2601 irreducible k-points. The sums over the Fermi surface are at 300 K, without spin–orbit coupling. The plasma frequency is Drude's, unscreened. All electrons are taken to have one mean free path λ, which isn't calculated. Correlations that make electrons heavier are left out.", "These are the figures of the magnetic order that is given, and can change much with that order.", "The remaining notes are on the crystal's structure and ground state.", "r²SCAN can give a metal moments that are too large, or that the real one lacks, and can choose the wrong order."], "caution": "The crystal's structure or ground state is in some doubt; see the notes after the results.", "values": {"plasma_frequency_eV": 3.98, "rms_fermi_velocity_1e5_m_per_s": 4.39, "resistivity_times_mean_free_path_1e-16_ohm_m2": 14.9, "lowest_plasma_frequency_eV": 2.58, "highest_plasma_frequency_eV": 4.52, "resistivity_times_mean_free_path_along_best_axis_1e-16_ohm_m2": 11.5, "resistivity_times_mean_free_path_along_worst_axis_1e-16_ohm_m2": 35.7}, "structure": {"cell": {"a": 4.082, "c": 10.71}, "sites": [["Y", "2g", 0, 0.5, 0.2472], ["Ni", "1a", 0, 0, 0], ["Pt", "1b", 0.5, 0.5, 0], ["Pt", "2g", 0, 0.5, 0.6424], ["Ga", "1c", 0.5, 0.5, 0.5], ["Ga", "1d", 0, 0, 0.5], ["Ga", "2g", 0, 0.5, 0.8728]], "relaxed_in": "r²SCAN", "starting_structure": "a calculated one from the Alexandria database"}, "ground_state": {"method": "r²SCAN", "program": "dft", "energy_above_hull_meV_per_atom": 35, "magnetic_order": "antiferromagnetic", "kind_of_order_is_decided_in_this_method": false}, "notes_on_the_results": {"notes": ["The plasma frequency is 4.52 eV in the ab plane and 2.58 along c, with a root mean square of 3.98. On their own k-mesh, these sums have 0.56 states per eV and atom at the Fermi level.", "The resistivity times λ is 11.5 × 10⁻¹⁶ Ω m² in the ab plane and 35.7 along c, with a harmonic mean of 14.9.", "The remaining notes are on the crystal's structure and ground state.", "The magnetic order is undecided, since the lowest states are too close to rank with confidence."]}, "run_times": {"this_property": ["r²SCAN single point with band energies, 20 runs (20 atoms, 288 k-points, spin-polarised): from 57 s (bands at 30 k-points) to 5.1 min (bands at 320 k-points) on 16 vCPUs (AMD EPYC), summing to 64 min.", "BoltzTraP2, band interpolation and Boltzmann transport, 6 runs (20 atoms, 24 bands): from 5 s (30 irreducible k-points) to 82 s (2,601 irreducible k-points) on 4 vCPUs (AMD EPYC), summing to 2.0 min.", "Together these used 17 vCPU-hours."]}}